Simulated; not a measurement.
{"formula": "Ca3Pd2Ge4", "space_group": "C2/m", "property": "electric field gradients and quadrupole couplings", "method": {"name": "r²SCAN", "program": "our DFT code", "known_error": "In our tests on 74 crystals, 83 quadrupole couplings of various elements lay typically 10% from the measured ones, and within 25% four times in five, though small ones can be far off."}, "notes": ["The gradients are for atoms at rest. Vzz is the tensor's principal value of largest size. A coupling is the size of eQVzz/h, for the isotope's tabulated quadrupole moment Q (Stone, IAEA, INDC(NDS)-0833, 2021). A site's number counts its element's sites in the structure's order.", "The gradient at Pd is what is left of large parts that cancel. In our repeats of gradients over 0.3 × 10²¹ V/m² that passed our other checks, our DFT code's and VASP's sizes differed by over a quarter at 3 of 36 sites of Pd and 12 of 55 of Pt."], "caution": "Some of these results are doubtful; see the notes after them.", "structure": {"cell": {"a": 10.608, "b": 4.395, "c": 8.462, "beta": 106.27}, "sites": [["Ca", "2a", 0, 0, 0], ["Ca", "4i", 0.3743, 0, 0.3073], ["Pd", "4i", 0.3277, 0, 0.6615], ["Ge", "4i", 0.1, 0, 0.4208], ["Ge", "4i", 0.2809, 0, 0.9326]], "relaxed_in": "r²SCAN", "starting_structure": "a calculated one from the Alexandria database"}, "values": {"sites": {"Ca1": {"Vzz_1e21_V_per_m2": 1.5, "asymmetry": 0.75, "Vzz_axis": "towards a neighbouring Ge", "isotope": "43Ca", "quadrupole_coupling_size_MHz": 1.48, "highest_NQR_line_MHz": 0.298}, "Ca2": {"Vzz_1e21_V_per_m2": -0.39, "asymmetry": 0.16, "Vzz_axis": "at 50° to its shortest bond (to Ge)", "isotope": "43Ca", "quadrupole_coupling_size_MHz": 0.389, "highest_NQR_line_MHz": 0.083}, "Pd": {"Vzz_1e21_V_per_m2": 5.98, "asymmetry": 0.09, "isotope": "105Pd", "quadrupole_coupling_size_MHz": 95.4, "highest_NQR_line_MHz": 28.6}, "Ge1": {"Vzz_1e21_V_per_m2": -11.6, "asymmetry": 0.29, "isotope": "73Ge", "quadrupole_coupling_size_MHz": 55.1, "highest_NQR_line_MHz": 9.11}, "Ge2": {"Vzz_1e21_V_per_m2": 9.36, "asymmetry": 0.82, "isotope": "73Ge", "quadrupole_coupling_size_MHz": 44.3, "highest_NQR_line_MHz": 6.97}}}, "ground_state": {"method": "r²SCAN", "program": "our DFT code", "energy_above_hull_meV_per_atom": 48, "magnetic_order": "none"}, "notes_on_the_results": {"notes": ["At Pd, Ge1 and Ge2, a coarser mesh of k-points may change the gradient by up to a quarter, or by 0.04 × 10²¹ V/m² where it is small.", "Where the asymmetry is near 1, Vzz's sign and axis say little."]}, "run_times": {"this_property": ["Our DFT code, r²SCAN single point with electric field gradients, 2 runs (9 atoms): 17 s (960 k-points) and 40 s (2,304 k-points) on 16 vCPUs (AMD EPYC)."]}}